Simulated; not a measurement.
{"formula": "CaZn9In2", "space_group": "R-3m", "property": "relaxed structure and formation energy", "method": {"name": "r²SCAN", "program": "dft", "known_error": "On alloys and other crystals with few anions or none in our tests, it missed measured formation enthalpies by 0.05 eV per atom and volumes by 1.5% on average. Its competing phases and elements may have used any of our builds. Put on one zero, their energies agreed within 0.13 meV per atom in nine of ten, but about one magnetic run in fifty ended in another state."}, "notes": ["A learned potential took the relaxation's first steps, and DFT finished it. No distortion of lower symmetry was looked for, except any that an order of spins or orbitals brings, so the crystal may be unstable against one.", "The hull is built from a list of measured and predicted phases of these elements, in the same method. Most of those were relaxed by a learned potential and then loosely by DFT, which in a few left the potential's cell as it was.", "The states at the Fermi level are averaged over about 0.1 eV.", "A label such as Zn1 counts that element's sites, in the structure's order.", "The formation energy is relative to fcc Ca, hcp Zn and tetragonal In.", "Our list of phases has no other structure of this formula, so none was compared."], "values": {"formation_energy_eV_per_atom": -0.114, "energy_above_hull_meV_per_atom": 88, "cohesive_energy_eV_per_atom": 1.79, "band_gap_eV": 0.0, "states_at_fermi_level_per_eV_per_atom": 0.33, "unenhanced_sommerfeld_coefficient_mJ_per_K2_per_mol_of_atoms": 0.77, "density_g_per_cm3": 6.89, "volume_Å3_per_atom": 17.24, "magnetic_order": "none", "dimensions_of_bonding": 3, "is_polar": false, "nearest_neighbours_Å": {"Zn–Zn": 2.57, "Zn–In": 3.01, "Ca–Zn": 3.1}, "neighbours": {"Ca": "18 Zn (6 at 3.10 and 12 at 3.40 Å) and 2 In at 3.46 Å", "Zn1": "6 Zn at 2.59 Å and 6 In at 3.17 Å [icosahedron]", "Zn2": "9 Zn (3 at 2.57, 3 at 2.63 and 3 at 3.10 Å) and 3 Ca at 3.10 Å", "Zn3": "7 Zn at 2.57 to 2.70 Å, 3 In (2 at 3.01 and 1 at 3.17 Å) and 2 Ca at 3.40 Å [icosahedron]", "In": "12 Zn (6 at 3.01 and 6 at 3.17 Å), 3 In at 3.40 Å and 1 Ca at 3.46 Å"}, "lowest_mixture_of_other_formulas": [{"formula": "Ca4Zn51", "space_group": "R-3", "share_of_atoms": 0.809, "formation_energy_eV_per_atom": -0.196, "structure_is_from": "the Materials Project"}, {"formula": "In", "share_of_atoms": 0.118}, {"formula": "CaIn2", "space_group": "P6_3/mmc", "share_of_atoms": 0.073, "formation_energy_eV_per_atom": -0.594, "structure_is_from": "the Materials Project"}], "energy_above_that_mixture_meV_per_atom": 88}, "structure": {"cell": {"a": 5.361, "c": 24.936}, "sites": [["Ca", "3a", 0, 0, 0], ["Zn", "3b", 0, 0, 0.5], ["Zn", "6c", 0, 0, 0.3322], ["Zn", "18h", 0.1657, 0.8343, 0.2496], ["In", "6c", 0, 0, 0.1386]], "relaxed_in": "r²SCAN", "before_relaxation": {"source": "a calculated one from the Alexandria database", "space_group": "R-3m", "cell": {"a": 5.464, "c": 25.302}, "sites": [["Ca", "3a", 0, 0, 0], ["Zn", "3b", 0, 0, 0.5], ["Zn", "6c", 0, 0, 0.3325], ["Zn", "18h", 0.1655, 0.8345, 0.2499], ["In", "6c", 0, 0, 0.1392]]}}, "notes_on_the_results": {"notes": ["No lower state came from starting with parallel spins."]}, "run_times": {"relaxation_and_ground_state": ["The learned potential PET-MAD, first guess at the structure, which DFT may not use (12 atoms): 15 s on 4 vCPUs (Intel Xeon).", "r²SCAN single point, 5 runs (12 atoms): from 9 s (196 k-points, light settings) to 21 s (500 k-points) on 4 vCPUs (AMD EPYC), summing to 74 s.", "r²SCAN relaxation, 2 runs (12 atoms): 11 s (196 k-points, 5 steps) and 12 s (500 k-points, 4 steps) on 16 vCPUs (AMD EPYC).", "r²SCAN single point with band energies (12 atoms, 256 k-points, bands at 150 k-points): 15 s on 16 vCPUs (AMD EPYC).", "Together these used 16 vCPU-minutes."]}}